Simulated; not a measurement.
{"material": "amorphous SiO₂/largely crystalline HfO₂ with an oxide layer of 50% Ga and 50% Sn, at 3.6×10¹⁴ cations/cm²", "family": "thinner and thicker dipole layers between amorphous silica and largely crystalline hafnia", "design": {"dopant": "Sn", "codopant": "Ga", "share": 50, "cations": 4}, "added_cations_1e14_per_cm2": {"Ga": 1.81, "Sn": 1.81}, "method": "Learned potentials made this structure. NEP89 quenched the two films, and PET-MAD relaxed them, and then, with every mass set to 25 u, melted the middle of the stack at 5000 K, held it at 3200 K for 4.5 ps, cooled it to 1400 K in 9 ps and then to 100 K, and relaxed it. r²SCAN at 500 eV (PAW, Γ point, dipole correction) then relaxed it for up to 12 steps, towards 0.12 eV/Å. Atoms tagged 0 stayed where the potentials put them, and those tagged 2 moved as one body. The undoped stacks' and crystalline oxides' values were calculated beforehand in the DFT code, with the same PAW files. A threshold shift is the vacuum step of a blank, which is the same stack with a layer of HfO₂, less this stack's. The blank's layer has as many cations as this one. What HSE06 adds to the blank is taken from a blank with eight. No cell was tested for whether bonds still join the silica to the hafnia.", "check_against_measurements": "At this dose the method failed its check. With La, Al and Y, mean shifts from the blank were 0.165 V off, where predicting no shift gives 0.166, though the three came out in the measured order. From the stack with no layer, which wasn't the check's zero, they were 0.05 V off. The measured values were interpolated or scaled from other doses, and the other elements and quantities are unchecked at this one. No measured shift was compared for Ga. No measured shift was compared for Sn.", "limits": "There is no silicon channel, gate metal or fixed charge, and the layer was put at the interface by hand. The potentials have no explicit long-range electrostatics. PET-MAD's energies favour large dipoles more than r²SCAN's do, so it probably exaggerates differences between layers. The slab's free faces can set its gap. The melt's height is fixed by an assumed volume for each oxide, which the added thickness mostly repeats.", "note": "This is one small glass. Its step scatters from glass to glass by 0.6 to 1.2 V, depending on the layer, so only the mean of many is a prediction. A state's shares are as the DFT code divides it among the atoms, and another division would give other shares.", "zero_of_the_shifts": "The blank only adds HfO₂ to HfO₂, which should shift nothing, yet its vacuum step lies 0.21 ± 0.05 V from that of the stack with no layer, for an unknown cause. So the zero of these shifts is unsure by about that much, and those from the blank were mostly more negative than the measured ones.", "threshold_shift_of_all_cells_V": {"mean": 0.028, "standard_error": 0.079, "cells": 119, "mean_from_the_stack_with_no_layer": 0.277}, "r2SCAN": {"vacuum_step_hafnia_less_silica_eV": -1.653, "slab_gap_eV": 3.636, "highest_filled_state_shares": {"Si": 0.0, "O": 0.93, "Hf": 0.01, "Sn": 0.0, "Ga": 0.05}, "lowest_empty_state_shares": {"Si": 0.03, "O": 0.58, "Hf": 0.06, "Sn": 0.32, "Ga": 0.01}, "threshold_shift_V": 0.109, "largest_force_left_eV_per_angstrom": 0.08, "dopants": {"Ga": {"effective_coordination_number": 3.64, "oxygen_bond_angstrom": 1.824, "share_of_its_oxygens_on_Si": 0.14, "share_of_its_oxygens_on_Hf": 0.71}, "Sn": {"effective_coordination_number": 4.46, "oxygen_bond_angstrom": 1.993, "share_of_its_oxygens_on_Si": 0.56, "share_of_its_oxygens_on_Hf": 0.67}}, "Si_O_Si_bridges": 42, "oxygens_on_one_Si": 12, "O_O_bonds": 0}, "structure_from_the_learned_potentials": {"cell_angstrom": [10.5, 10.5, 28.0], "elements": "Si O Si Si Si O O O O Si O O Si O O O O O Si O O Si O O Si Si O Si O Si O O O O Si O O Si O Si O O O Si Si O Si Si Si O Si O O O Si O O O O O O O O Si O O O O O Si O O O Hf Hf Hf Hf Hf Hf O Hf O Hf O O O O O Hf Hf O O O O Hf O O O Hf O O O O O Hf O O O O Hf Hf Hf Hf O O O O O O O O Hf O Hf O O O Hf O O O O Hf O O O O Hf O Hf O O Hf O Sn O Sn O Ga Ga O O O O O", "tags": "11110110001110111110001100100110001001000111100100111100011001000011011112122121111121212221122221111212121121221211221111211221112211222222122211111111111", "positions_angstrom": [[9.176, 8.865, 13.742], [9.769, 10.197, 14.515], [6.354, 7.737, 13.103], [2.513, 7.691, 9.637], [8.864, 7.868, 6.512], [10.209, 1.965, 12.208], [1.433, 7.411, 10.844], [5.533, 2.681, 6.849], [7.373, 4.471, 6.209], [2.384, 2.802, 9.065], [5.826, 7.427, 14.576], [9.066, 3.712, 10.525], [5.416, 5.148, 12.065], [10.433, 10.126, 8.74], [5.405, 10.395, 10.574], [8.859, 1.187, 9.959], [9.213, 7.848, 10.376], [3.261, 1.638, 9.848], [7.866, 7.439, 9.545], [9.747, 3.645, 5.56], [7.304, 3.575, 8.653], [9.928, 2.061, 5.94], [6.533, 6.311, 12.332], [7.368, 9.253, 16.573], [4.35, 5.27, 8.969], [6.373, 3.944, 7.36], [3.553, 8.821, 10.186], [0.784, 9.171, 7.728], [3.167, 4.187, 8.85], [10.414, 7.594, 11.441], [10.158, 6.269, 12.345], [6.188, 0.344, 5.83], [8.029, 0.079, 7.676], [1.421, 7.861, 8.414], [0.396, 5.637, 13.627], [2.064, 2.247, 7.601], [4.922, 0.519, 8.183], [6.122, 2.219, 11.996], [10.311, 8.581, 6.591], [8.949, 4.845, 6.342], [3.718, 6.763, 9.049], [10.285, 8.78, 12.532], [7.677, 8.727, 13.078], [8.501, 4.49, 9.224], [4.806, 1.098, 9.713], [1.906, 10.106, 7.045], [2.13, 1.106, 6.468], [8.962, 2.212, 11.197], [5.07, 1.144, 6.683], [5.334, 5.141, 7.701], [5.134, 8.831, 10.682], [5.161, 8.456, 12.247], [5.652, 2.287, 10.407], [7.791, 5.844, 9.716], [7.746, 10.481, 6.07], [3.649, 1.097, 5.885], [9.071, 6.394, 5.837], [4.993, 5.13, 10.478], [5.271, 1.259, 12.962], [9.815, 1.931, 7.569], [0.899, 1.515, 5.47], [2.982, 2.51, 13.12], [9.45, 4.824, 7.899], [9.256, 0.728, 8.508], [8.181, 7.773, 7.997], [7.981, 8.925, 5.63], [4.167, 5.244, 13.121], [6.104, 3.757, 12.46], [8.751, 1.072, 5.353], [0.668, 10.238, 15.357], [6.411, 8.082, 9.943], [1.176, 3.071, 10.08], [1.808, 9.004, 18.787], [7.036, 9.132, 22.218], [5.506, 8.459, 16.196], [8.786, 6.548, 21.119], [5.284, 1.296, 21.116], [3.657, 5.173, 18.408], [5.284, 6.546, 21.12], [8.937, 2.424, 15.838], [6.996, 5.411, 18.474], [3.528, 8.176, 16.924], [5.039, 2.239, 17.36], [1.556, 3.092, 15.37], [1.783, 10.427, 22.587], [8.498, 4.027, 18.334], [0.039, 5.139, 20.64], [1.837, 5.966, 18.906], [0.036, 9.135, 22.219], [1.784, 6.546, 21.124], [0.032, 10.389, 20.635], [1.622, 1.158, 19.013], [0.4, 3.559, 17.566], [3.533, 10.384, 20.632], [0.036, 3.883, 22.221], [7.036, 2.409, 20.829], [1.783, 2.733, 22.644], [5.208, 6.316, 19.034], [8.794, 7.703, 16.801], [2.01, 0.16, 14.573], [8.792, 6.44, 18.995], [8.786, 7.984, 22.646], [9.182, 7.696, 14.859], [5.284, 10.425, 22.589], [7.178, 10.246, 18.376], [0.036, 7.665, 20.829], [8.894, 1.088, 18.906], [3.436, 0.796, 17.045], [8.783, 10.425, 22.593], [3.593, 9.888, 18.524], [8.786, 1.297, 21.118], [3.536, 9.132, 22.217], [0.23, 10.119, 18.549], [1.785, 7.986, 22.647], [5.148, 1.05, 19.03], [3.127, 5.447, 16.404], [7.037, 10.382, 20.633], [3.534, 7.659, 20.831], [5.456, 9.115, 18.299], [0.463, 0.696, 16.716], [0.729, 8.834, 16.228], [3.92, 0.985, 14.386], [0.035, 2.417, 20.826], [1.865, 2.18, 17.244], [7.105, 6.665, 16.935], [7.036, 7.659, 20.83], [8.782, 5.175, 22.59], [3.048, 4.327, 14.467], [9.016, 9.06, 18.375], [4.242, 2.744, 15.426], [5.285, 2.733, 22.643], [3.531, 5.132, 20.637], [10.382, 5.181, 18.564], [5.622, 4.09, 17.793], [7.033, 5.133, 20.635], [3.534, 2.41, 20.829], [5.283, 5.174, 22.593], [3.534, 3.881, 22.22], [8.787, 2.734, 22.646], [1.782, 1.298, 21.115], [4.986, 10.079, 15.252], [5.285, 7.984, 22.643], [7.035, 3.881, 22.218], [1.785, 5.176, 22.6], [1.876, 7.157, 16.365], [3.292, 3.228, 18.187], [1.441, 2.78, 11.998], [6.881, 1.434, 17.248], [10.267, 3.527, 15.579], [8.51, 2.362, 17.561], [0.049, 6.47, 17.024], [1.431, 4.504, 12.997], [1.617, 6.36, 14.485], [9.83, 4.944, 14.588], [7.688, 1.846, 12.085]]}, "structure_after_r2SCAN": {"cell_angstrom": [10.5, 10.5, 28.0], "elements": "Si O Si Si Si O O O O Si O O Si O O O O O Si O O Si O O Si Si O Si O Si O O O O Si O O Si O Si O O O Si Si O Si Si Si O Si O O O Si O O O O O O O O Si O O O O O Si O O O Hf Hf Hf Hf Hf Hf O Hf O Hf O O O O O Hf Hf O O O O Hf O O O Hf O O O O O Hf O O O O Hf Hf Hf Hf O O O O O O O O Hf O Hf O O O Hf O O O O Hf O O O O Hf O Hf O O Hf O Sn O Sn O Ga Ga O O O O O", "tags": "11110110001110111110001100100110001001000111100100111100011001000011011112122121111121212221122221111212121121221211221111211221112211222222122211111111111", "positions_angstrom": [[9.058, 8.997, 13.619], [9.599, 10.347, 14.392], [6.298, 7.801, 12.998], [2.531, 7.732, 9.608], [8.864, 7.868, 6.512], [10.15, 2.001, 12.226], [1.456, 7.559, 10.848], [5.533, 2.681, 6.849], [7.373, 4.471, 6.209], [2.384, 2.802, 9.065], [5.756, 7.555, 14.474], [9.053, 3.714, 10.525], [5.43, 5.2, 12.033], [10.433, 10.126, 8.74], [5.44, 10.432, 10.566], [8.853, 1.182, 9.964], [9.211, 7.966, 10.316], [3.244, 1.631, 9.843], [7.873, 7.465, 9.536], [9.747, 3.645, 5.56], [7.304, 3.575, 8.653], [9.928, 2.061, 5.94], [6.556, 6.352, 12.302], [7.233, 9.42, 16.431], [4.35, 5.27, 8.969], [6.373, 3.944, 7.36], [3.572, 8.909, 10.028], [0.784, 9.171, 7.728], [3.167, 4.187, 8.85], [10.408, 7.727, 11.376], [10.099, 6.384, 12.221], [6.188, 0.344, 5.83], [8.029, 0.079, 7.676], [1.421, 7.861, 8.414], [0.316, 5.754, 13.504], [2.064, 2.247, 7.601], [4.922, 0.519, 8.183], [6.068, 2.271, 11.968], [10.311, 8.581, 6.591], [8.949, 4.845, 6.342], [3.718, 6.763, 9.049], [10.237, 8.898, 12.479], [7.583, 8.835, 12.915], [8.499, 4.502, 9.223], [4.795, 1.114, 9.704], [1.906, 10.106, 7.045], [2.13, 1.106, 6.468], [8.91, 2.219, 11.193], [5.07, 1.144, 6.683], [5.334, 5.141, 7.701], [5.13, 8.871, 10.588], [5.065, 8.418, 12.126], [5.618, 2.336, 10.373], [7.838, 5.87, 9.741], [7.746, 10.481, 6.07], [3.649, 1.097, 5.885], [9.071, 6.394, 5.837], [5.029, 5.148, 10.45], [5.163, 1.328, 12.894], [9.815, 1.931, 7.569], [0.899, 1.515, 5.47], [2.939, 2.665, 13.006], [9.45, 4.824, 7.899], [9.256, 0.728, 8.508], [8.181, 7.773, 7.997], [7.981, 8.925, 5.63], [4.152, 5.362, 13.041], [6.08, 3.801, 12.458], [8.751, 1.072, 5.353], [0.523, 10.403, 15.187], [6.41, 8.103, 9.892], [1.146, 3.085, 10.041], [1.67, 9.174, 18.608], [6.898, 9.297, 22.041], [5.383, 8.591, 16.069], [8.648, 6.713, 20.942], [5.146, 1.461, 20.939], [3.525, 5.338, 18.253], [5.146, 6.71, 20.943], [8.817, 2.539, 15.649], [6.853, 5.578, 18.31], [3.39, 8.342, 16.775], [4.915, 2.43, 17.202], [1.461, 3.231, 15.215], [1.645, 10.592, 22.41], [8.358, 4.203, 18.129], [-0.099, 5.304, 20.463], [1.697, 6.133, 18.742], [-0.103, 9.299, 22.042], [1.646, 6.711, 20.946], [-0.107, 10.553, 20.458], [1.51, 1.312, 18.841], [0.257, 3.707, 17.402], [3.395, 10.548, 20.455], [-0.103, 4.047, 22.044], [6.898, 2.574, 20.652], [1.644, 2.898, 22.467], [5.07, 6.498, 18.86], [8.646, 7.866, 16.679], [1.846, 0.335, 14.38], [8.659, 6.609, 18.809], [8.648, 8.148, 22.469], [9.038, 7.835, 14.739], [5.146, 10.589, 22.412], [7.043, 10.426, 18.206], [-0.102, 7.83, 20.652], [8.764, 1.273, 18.739], [3.309, 0.979, 16.836], [8.645, 10.59, 22.416], [3.454, 10.074, 18.347], [8.648, 1.462, 20.941], [3.397, 9.297, 22.04], [0.097, 10.286, 18.382], [1.646, 8.151, 22.47], [4.992, 1.221, 18.855], [3.01, 5.619, 16.255], [6.899, 10.547, 20.456], [3.396, 7.823, 20.654], [5.317, 9.3, 18.15], [0.342, 0.858, 16.55], [0.622, 8.996, 16.04], [3.785, 1.119, 14.296], [-0.104, 2.581, 20.649], [1.736, 2.348, 17.091], [6.956, 6.845, 16.793], [6.898, 7.824, 20.652], [8.644, 5.339, 22.413], [2.982, 4.477, 14.344], [8.886, 9.244, 18.223], [4.16, 2.913, 15.287], [5.147, 2.897, 22.466], [3.393, 5.296, 20.46], [10.246, 5.341, 18.385], [5.474, 4.276, 17.639], [6.894, 5.298, 20.458], [3.396, 2.574, 20.652], [5.145, 5.339, 22.416], [3.395, 4.046, 22.043], [8.648, 2.898, 22.469], [1.644, 1.463, 20.938], [4.85, 10.202, 15.138], [5.147, 8.148, 22.466], [6.897, 4.045, 22.041], [1.646, 5.34, 22.422], [1.747, 7.324, 16.211], [3.158, 3.398, 18.028], [1.344, 2.857, 11.962], [6.75, 1.619, 17.09], [10.155, 3.624, 15.39], [8.391, 2.529, 17.372], [-0.07, 6.646, 16.868], [1.356, 4.626, 12.875], [1.522, 6.512, 14.343], [9.736, 5.074, 14.451], [7.625, 1.86, 12.064]]}, "run_times": ["melt and quench of 2 cells with the learned potential PET-MAD, 64 runs (155 atoms): 1,915 to 4,981 s each on 4 vCPUs (AMD EPYC, Intel Xeon).", "r²SCAN relaxation, 128 runs (155 atoms): 108 to 999 s each on 16 vCPUs (AMD EPYC, Intel Xeon).", "HSE06 single point, 4 runs (155 atoms): 549 to 798 s each on 16 vCPUs (AMD EPYC, Intel Xeon)."]}